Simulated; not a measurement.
{"formula": "Rb7NaSi8", "space_group": "Pa-3", "property": "elastic stiffness", "method": {"name": "r²SCAN, from the stresses under strains of about 1% with the atoms relaxed, at 0 K", "program": "dft", "known_error": "In our tests of r²SCAN on semiconductors and insulators without moments, the bulk modulus was typically 6% from the measured one (167 crystals), and the shear modulus 4%, mostly too high (57)."}, "notes": ["The constants are the independent ones, in Voigt's notation.", "The first three moduli are a polycrystal's, as Hill's means of Reuss's and Voigt's bounds, and they give the sound speeds and the Debye temperature. The hydrostatic bulk modulus is a single crystal's, in the limit of zero pressure. The minimum conductivity is Cahill's estimate of what vibrations alone would carry in the same solid fully disordered, at high temperature, and isn't the crystal's.", "An elastically stable crystal can still have unstable vibrations.", "The remaining notes are on the crystal's structure and ground state.", "The gap in r²SCAN is typically 20 to 30% too narrow, by our tests."], "structure": {"cell": {"a": 13.074}, "sites": [["Rb", "4a", 0, 0, 0], ["Rb", "24d", 0.042, 0.2254, 0.3132], ["Na", "4b", 0.5, 0.5, 0.5], ["Si", "8c", 0.3017, 0.3017, 0.3017], ["Si", "24d", 0.0616, 0.7013, 0.9231]], "relaxed_in": "r²SCAN", "starting_structure": "a calculated one from the Materials Project"}, "values": {"bulk_modulus_GPa": 16.0, "shear_modulus_GPa": 7.8, "young_modulus_GPa": 20.2, "poisson_ratio": 0.29, "elastically_stable": true, "elastic_constants_GPa": {"C11": 26.1, "C12": 11.0, "C44": 8.0}, "density_g_per_cm3": 2.51, "hydrostatic_bulk_modulus_GPa": 16.0, "bulk_modulus_bounds_GPa": [16.0, 16.0], "shear_modulus_bounds_GPa": [7.8, 7.8], "universal_anisotropy_index": 0.0, "bulk_over_shear_modulus": 2.04, "young_moduli_along_x_y_z_GPa": [19.6, 19.6, 19.6], "linear_compressibilities_along_x_y_z_per_TPa": [20.8, 20.8, 20.8], "longitudinal_sound_speed_km_per_s": 3.24, "transverse_sound_speed_km_per_s": 1.76, "mean_sound_speed_km_per_s": 1.97, "debye_temperature_K": 179, "minimum_lattice_thermal_conductivity_W_per_m_K": 0.35}, "ground_state": {"method": "r²SCAN", "program": "dft", "energy_above_hull_meV_per_atom": 0, "magnetic_order": "none"}, "run_times": {"this_property": ["r²SCAN relaxation in a fixed cell for the elastic constants, 3 runs (64 atoms, 3×3×3 k-mesh): from 21 s (1 step) to 94 s (4 steps) on 16 vCPUs (AMD EPYC), summing to 3.3 min."]}}